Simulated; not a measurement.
{"formula": "Sr2Pd6AsTe", "space_group": "Pmmn", "property": "plasma frequency and Fermi velocity", "method": {"name": "r²SCAN", "program": "The DFT code and BoltzTraP2 26.3.1", "known_error": "In our tests on 28 metals, its plasma frequencies missed the measured ones by 13% in the median and were mostly too high, most of all in the magnets Fe and FeSn, at 1.7 and 2.6 times the measured."}, "notes": ["BoltzTraP2 interpolated the bands from 1530 irreducible k-points. The sums over the Fermi surface are at 300 K, without spin–orbit coupling. The plasma frequency is Drude's, unscreened. All electrons are taken to have one mean free path λ, which isn't calculated. Correlations that make electrons heavier are left out."], "structure": {"origin_choice": 2, "cell": {"a": 5.627, "b": 8.987, "c": 8.512}, "sites": [["Sr", "4e", 0.25, 0.0008, 0.2304], ["Pd", "4e", 0.25, 0.0021, 0.6069], ["Pd", "4f", 0.0052, 0.25, 0.977], ["Pd", "4f", 0.5029, 0.25, 0.5043], ["As", "2a", 0.25, 0.25, 0.7423], ["Te", "2b", 0.25, 0.75, 0.7693]], "relaxed_in": "r²SCAN", "starting_structure": "a calculated one from the Alexandria database"}, "values": {"plasma_frequency_eV": 3.19, "rms_fermi_velocity_1e5_m_per_s": 4.83, "resistivity_times_mean_free_path_1e-16_ohm_m2": 25.1, "lowest_plasma_frequency_eV": 2.54, "highest_plasma_frequency_eV": 3.58, "resistivity_times_mean_free_path_along_best_axis_1e-16_ohm_m2": 20.5, "resistivity_times_mean_free_path_along_worst_axis_1e-16_ohm_m2": 39.6}, "ground_state": {"method": "r²SCAN", "program": "dft", "energy_above_hull_meV_per_atom": 82, "magnetic_order": "none"}, "notes_on_the_results": {"notes": ["The plasma frequency is 3.58 eV along a, 3.34 along b and 2.54 along c, with a root mean square of 3.19. On their own k-mesh, these sums have 0.36 states per eV and atom at the Fermi level.", "The resistivity times λ is 20.5 × 10⁻¹⁶ Ω m² along a, 21.9 along b and 39.6 along c, with a harmonic mean of 25.1."]}, "run_times": {"this_property": ["r²SCAN single point with band energies, 11 runs (20 atoms, 120 k-points): from 36 s (bands at 45 k-points) to 1.8 min (bands at 320 k-points) on 16 vCPUs, summing to 13 min.", "BoltzTraP2, band interpolation and Boltzmann transport, 5 runs (20 atoms, 8 bands): from 2 s (45 irreducible k-points) to 8 s (1,530 irreducible k-points) on 4 vCPUs (AMD EPYC), summing to 17 s.", "Together these used 3.5 vCPU-hours."]}}